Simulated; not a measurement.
{"what": "Modifying a surface, as before an etch: added O, on bare Ta(110)", "coverage": "9 O atoms in the cell, which is 9.8 per nm², or 3/4 for each (1×1) cell of the unreconstructed face", "series": "The coverage changes, through 1, 3, 4, 6, 9, 12, 18 and 24 in the cell.", "method": "Plane-wave PAW DFT in our DFT code, with a smooth cutoff centred on 570 eV, a shifted 3×4 mesh, a dipole correction, and Gaussian smearing of 0.2 eV, extrapolated to zero. Slabs and gases were relaxed in r²SCAN+rVV10. RPBE and rev-vdW-DF2 are single points on the r²SCAN+rVV10 structures and lattice, and of those only rev-vdW-DF2 has dispersion. The cell keeps the untreated lattice, so a modified layer can be strained. Energies have no zero-point, thermal or spin–orbit terms, and none is a barrier. Each slab's energy had a search for lower electronic states, spin-polarised ones included. Each gas is the lowest of a few shapes, in each functional's own lowest spin, which needn't be the measured ground state.", "starting_surface": "Ta₆₀, over 92.0 Å². The slab was cut from the bulk crystal, with 5 atomic layers. The lowest 2 are held at the bulk's places.", "search": "Basin hopping with short anneals, on the learned potentials PET-MAD-XS and PET-MAD-S (1.6), which have no spin, tried 11,274 structures, with the added atoms on the surface, in its bonds and beneath it. From the lowest, 200 more were tried on another learned potential. The surface's own atoms could move, but none was added or lost. A structure didn't count if a molecule had come off, if two like added atoms had bonded, if one lay among the held atoms, or if it stood over 6 Å above the starting top. DFT calculated 19 of them and relaxed 11, with PET-MAD-S choosing the optimiser's steps. DFT ranked them without spin, apart from the few that had a search for lower states. The lowest in this cell needn't be the real surface's form, nor one that it can reach.", "known_errors": "This kind's check against measurements passed for structures, and missed for energies and levels. In r²SCAN+rVV10, 25 bond lengths of adatoms on metals, Si and Ge were off by a mean 1.3% (0.03 Å), and the commonest site was right in all 30 layers, though for I on Ni(100) the lowest structure was a rebuilt one, and not the measured overlayer. It overbound H, O, Cl and I on metals by a mean 12% of the bond to the free atom (0.41 eV in 14 cases, against a mark of 8%), and by 28% in the four with a halogen. On those 14, rev-vdW-DF2 erred by 12% and RPBE by 5%. They take the lowest calculated coverage, which can be below the measured one. In r²SCAN+rVV10, eight changes of a work function, ionisation energy or electron affinity were off by a mean 38% (0.51 eV, against a mark of 25%), and 11 of 12 measured signs were right. The largest error was 87% (2.6 eV), for O on diamond, where the search found a rebuilt layer that the real surface needn't have. Against nine measured enthalpies of reactions among main-group gases, the bare electronic energies were off by a mean 2% (0.16 eV) in r²SCAN+rVV10, 8% in RPBE, 5% in rev-vdW-DF2 and 2% in HSE06. Against four of tungsten's fluorides, which also lack spin–orbit coupling, r²SCAN+rVV10 overbound by a mean 7% (0.9 eV). Removal energies haven't been checked against measurements, and aren't etch rates. They can jump by several eV between coverages, with how well the hole heals. Of about 1,600 whose remaining atoms another calculation also reached, a fifth were over 10% lower with the rest in its lowest known form. RPBE's removal energies can be far below the others'. In one test each on Si, TiN and HfO₂, relaxing the slabs in RPBE at its own volume raised them by 1, 5 and 19% (up to 0.65 eV), which closed under a fifth of that difference. A second search, twice as hard and from another seed, ended over 0.05 eV a cell above or below the first in 3 of 78 plain overlayers, and in 33 of 76 rebuilt layers. Those 33 differed by a median 3% of the mean reaction energy (0.04 eV), and four by over 10%. On the same structures and one k-point, VASP differed from our DFT code by a mean 0.7% in both 173 reaction energies (0.01 eV) and 100 removal energies (0.03 eV).", "lowest_structure_in_r²SCAN+rVV10": "The added atoms lie on the surface, and break none of its back bonds.", "reaction_energies_eV (negative is downhill)": [{"reaction": "1/2 O₂(g) → O(surface)", "mean_from_the_starting_surface": {"r²SCAN+rVV10": -5.17, "RPBE": -4.39, "rev-vdW-DF2": -4.88}, "methods_on_its_sign": "they agree", "mean_from_6_to_9_in_the_cell": {"r²SCAN+rVV10": -4.87, "RPBE": -4.09, "rev-vdW-DF2": -4.61}}, {"reaction": "O(g) → O(surface)", "mean_from_the_starting_surface": {"r²SCAN+rVV10": -8.0, "RPBE": -7.28, "rev-vdW-DF2": -7.96}, "methods_on_its_sign": "they agree"}, {"reaction": "H₂O(g) → O(surface) + H₂(g)", "mean_from_the_starting_surface": {"r²SCAN+rVV10": -2.68, "RPBE": -2.03, "rev-vdW-DF2": -2.46}, "methods_on_its_sign": "they agree"}], "taking_off_an_atom": {"about": "The energy to take one atom of the surface into the gas, alone or with ligands from within 5 Å. PET-MAD-S ranked up to 12 unlike atoms that have enough within that reach, mostly with only their own and the nearest others, and DFT relaxed what the easiest of those left behind. That had no further search, so each value is an upper bound on its reaction's energy in this cell. A lone atom was taken from a modified site. Bonds and moves are net changes, since a like atom can drop into the hole. Only these products were tried.", "from_this_surface": [{"leaves_as": "Ta(g)", "its_unpaired_electrons_in_r²SCAN+rVV10": 3, "energy_eV": {"r²SCAN+rVV10": 8.26, "RPBE": 7.42, "rev-vdW-DF2": 8.1}, "methods_on_the_sign": "they agree", "bonds_cut": {"Ta–Ta": 6, "Ta–O": 2}, "net_bonds_gained_by_the_rest": {"Ta–O": 4}, "atoms_tried": 7, "largest_move_of_the_rest_Å": 1.3}, {"leaves_as": "TaO₂(g)", "its_unpaired_electrons_in_r²SCAN+rVV10": 1, "energy_eV": {"r²SCAN+rVV10": 8.7, "RPBE": 6.3, "rev-vdW-DF2": 7.82}, "methods_on_the_sign": "they agree", "bonds_cut": {"Ta–Ta": 6, "Ta–O": 4}, "net_bonds_gained_by_the_rest": {"Ta–Ta": 2}, "its_ligands": "It had 2 of its 2 ligands already.", "atoms_tried": 7, "largest_move_of_the_rest_Å": 0.4}], "from_the_starting_surface": [{"leaves_as": "Ta(g)", "its_unpaired_electrons_in_r²SCAN+rVV10": 3, "energy_eV": {"r²SCAN+rVV10": 9.87, "RPBE": 8.85, "rev-vdW-DF2": 9.7}, "methods_on_the_sign": "they agree", "bonds_cut": {"Ta–Ta": 6}, "atoms_tried": 2, "largest_move_of_the_rest_Å": 0.15}]}, "the_modified_layer": {"about": "All in r²SCAN+rVV10, as means over each group. For the surface's own atoms, two numbers are the values before and after the modification. Bonds are judged by distance. A back bond joins two of the starting surface's atoms, other than H and terminal groups, and counts as broken once it's 25% longer or another atom has gone into it. ICOHP (more negative for a stronger covalent bond, and not a bond energy) and the bond order ICOBI come from our DFT code's own, still provisional projection, and compare only between bonds of the same elements. Bader's charges are left out where their basins are in doubt. Löwdin's depend on the projection, and show only trends.", "added_atoms": [{"atoms": "9 O, bonded to 3 Ta", "height_over_those_Å": 1.07, "Bader_charge_e": -1.24, "Löwdin_charge_e": -0.63, "O–Ta": {"length_Å": 2.051, "range_Å": [1.97, 2.19], "ICOHP_eV": -4.66, "ICOBI": 0.57}}], "lowest_and_highest_added_atom_over_the_starting_top_Å": [1.15, 1.23], "mean_distance_to_the_nearest_like_added_atom_Å": {"O": 2.81}, "the_surface's_atoms": [{"atoms": "9 Ta, bonded to 2 O of the added atoms", "rise_Å": 0.12, "Bader_charge_e": [-0.12, 0.77], "change_of_Löwdin_charge_e": 0.52, "back_bonds_an_atom": {"before": 6.0, "kept": 6.0}, "kept_back_bonds": {"to": "Ta", "length_Å": [2.825, 2.862], "ICOHP_eV": [-2.38, -1.88], "ICOBI": [0.576, 0.419]}}, {"atoms": "3 Ta, bonded to 3 O of the added atoms", "rise_Å": 0.14, "Bader_charge_e": [-0.12, 1.03], "change_of_Löwdin_charge_e": 0.66, "back_bonds_an_atom": {"before": 6.0, "kept": 6.0, "new": {"Ta": 0.3}}, "kept_back_bonds": {"to": "Ta", "length_Å": [2.825, 2.871], "ICOHP_eV": [-2.38, -1.8], "ICOBI": [0.576, 0.388]}}], "broken_back_bonds_in_the_cell": 0}, "levels_eV": {"work_function_before_and_after": {"r²SCAN+rVV10": [4.94, 4.75], "RPBE": [4.63, 4.47], "rev-vdW-DF2": [4.93, 4.92]}, "its_change": {"r²SCAN+rVV10": -0.2, "RPBE": -0.17, "rev-vdW-DF2": -0.01}}, "other_structures": {"others_that_r²SCAN+rVV10_relaxed_to_within_0.01_to_0.2_eV_a_cell": 1, "some_with_other_sites_or_bonds (which needn't be the next lowest)": [{"r²SCAN+rVV10_energy_above_this_one_eV_a_cell": 0.33, "added_atoms": "8 O bonded to 3 Ta; 1 O bonded to 6 Ta, with at least one of those over 0.6 Å above it. Broken bonds of the surface's own: 0."}]}, "structure": {"about": "Relaxed in r²SCAN+rVV10, in Cartesian Å, and without its 36 deepest atoms.", "cell": [[10.924, 0.0, 0.0], [-3.972, 8.427, 0.0], [0.0, 0.0, 29.0]], "added": ["O 1.90 7.73 12.43", "O 3.75 3.45 12.43", "O -1.30 6.38 12.43", "O 6.82 5.06 12.43", "O 0.28 3.41 12.40", "O 8.11 1.95 12.40", "O 10.63 0.62 12.35", "O 3.17 0.76 12.35", "O 4.35 6.47 12.35"], "others": ["Ta 2.05 3.48 11.39", "Ta 6.93 0.64 11.39", "Ta -0.39 4.99 11.38", "Ta 7.32 3.47 11.38", "Ta 0.13 7.64 11.35", "Ta 4.94 4.76 11.35", "Ta 5.50 7.71 11.34", "Ta 1.47 0.66 11.34", "Ta 9.88 2.22 11.32", "Ta 7.95 6.30 11.24", "Ta 2.57 6.19 11.21", "Ta 4.51 1.96 11.21", "Ta 8.95 4.19 9.10", "Ta 0.99 5.60 8.97", "Ta 5.97 2.80 8.97", "Ta 0.51 2.79 8.96", "Ta 8.45 1.38 8.96", "Ta -1.47 7.02 8.96", "Ta 6.44 5.60 8.95", "Ta 1.51 8.41 8.95", "Ta 3.47 4.18 8.95", "Ta 2.98 1.39 8.95", "Ta 3.98 7.01 8.95", "Ta 6.96 8.41 8.93"]}, "run_times": ["r²SCAN+rVV10 relaxation of the starting surface in our DFT code, with other functionals' single points (60 atoms): 2,063 s on 32 vCPUs (Intel Xeon).", "r²SCAN+rVV10 relaxations of a gas in our DFT code, with other functionals' single points, 6 runs (1 to 3 atoms): 29 to 800 s each on 8 vCPUs (AMD EPYC).", "relaxations with the treatment undone, on the learned potential PET-MAD-S (1.6): 15 s on 32 vCPUs (AMD EPYC 9755).", "r²SCAN+rVV10 relaxations of the surfaces that products leave behind, in our DFT code, with other functionals' single points, 2 runs (59 to 66 atoms): 3,716 to 12,910 s each on 32 vCPUs (Intel Xeon).", "basin hopping on the learned potentials PET-MAD-XS and PET-MAD-S (1.6), 2 runs (69 atoms): 1,092 to 1,099 s each on 16 vCPUs (AMD EPYC).", "random changes to structures, with no calculation: 5 s on 4 vCPUs (Intel Xeon).", "relaxations with a learned potential, and not DFT (69 atoms): 18 s on one shared H100.", "r²SCAN+rVV10 relaxations of a coverage's candidates in our DFT code, with other functionals' single points (69 atoms): 19,091 s on 32 vCPUs (Intel Xeon)."]}